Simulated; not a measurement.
{"formula": "KAg3ZrS4", "space_group": "P-43m", "property": "relaxed structure and formation energy", "method": {"name": "r²SCAN+rVV10", "program": "dft"}, "notes": ["A learned potential took the relaxation's first steps, and DFT finished it. No distortion of lower symmetry was looked for, except any that an order of spins or orbitals brings, so the crystal may be unstable against one.", "The hull is built from a list of measured and predicted phases of these elements, in the same method. Most of those were relaxed by a learned potential and then loosely by DFT, which in a few left the potential's cell as it was.", "In our tests the cohesive energies of 22 transition metals missed by 0.4 eV per atom on average, and a compound carries its elements' errors in proportion.", "The formation energy is relative to bcc K, fcc Ag, ω-Zr (lower in r²SCAN+rVV10 than its usual form) and orthorhombic S₈.", "Our list of phases has no other structure of this formula, so none was compared.", "r²SCAN+rVV10 puts Cu's and Ag's filled d levels too high, so such a compound's gap is typically 0.6 to 1.1 eV too narrow, and can close."], "values": {"formation_energy_eV_per_atom": -0.882, "energy_above_hull_meV_per_atom": 75, "cohesive_energy_eV_per_atom": 4.07, "band_gap_eV": 1.65, "gap_is_direct": false, "least_direct_gap_eV": 2.24, "density_g_per_cm3": 4.01, "volume_Å3_per_atom": 26.79, "magnetic_order": "none", "dimensions_of_bonding": 3, "is_polar": false, "nearest_neighbours_Å": {"Zr–S": 2.41, "Ag–S": 2.61, "K–S": 2.98}, "neighbours": {"K": "4 S at 2.98 Å [KS₄ tetrahedron]", "Ag": "4 S at 2.61 Å and 2 Zr at 3.11 Å [AgS₄ tetrahedron, angles 98 to 116°]", "Zr": "4 S at 2.41 Å and 6 Ag at 3.11 Å [ZrS₄ tetrahedron]", "S": "1 Zr at 2.41 Å, 3 Ag at 2.61 Å and 1 K at 2.98 Å"}, "lowest_mixture_of_other_formulas": [{"formula": "KAgZrS3", "space_group": "P2_1/m", "share_of_atoms": 0.667, "formation_energy_eV_per_atom": -1.383, "structure_is_from": "Alexandria"}, {"formula": "Ag2S", "space_group": "P2_1/c", "share_of_atoms": 0.333, "formation_energy_eV_per_atom": -0.107, "structure_is_from": "the Materials Project"}], "energy_above_that_mixture_meV_per_atom": 75}, "structure": {"cell": {"a": 6.224}, "sites": [["K", "1a", 0, 0, 0], ["Ag", "3c", 0, 0.5, 0.5], ["Zr", "1b", 0.5, 0.5, 0.5], ["S", "4e", 0.2764, 0.2764, 0.2764]], "relaxed_in": "r²SCAN+rVV10", "before_relaxation": {"source": "a calculated one from the Open Quantum Materials Database", "space_group": "P-43m", "cell": {"a": 6.292}, "sites": [["K", "1a", 0, 0, 0], ["Ag", "3c", 0, 0.5, 0.5], ["Zr", "1b", 0.5, 0.5, 0.5], ["S", "4e", 0.2769, 0.2769, 0.2769]]}}, "notes_on_the_results": {"notes": ["Through its 4 S, Ag shares edges with 2 Zr, and corners with 8 Ag (Ag–S–Ag 115°). Through its 4 S, Zr shares edges with 6 Ag. That count leaves out K.", "No moments survive from a start with parallel spins.", "The band gap is indirect, from R to Γ. The least direct gap lies at Γ."], "on_the_method": {"known_error": "On compounds with a large volume per atom in our tests, it missed measured formation enthalpies by 0.06 eV per atom and volumes by 1.7% on average. Its competing phases and elements may have used any of our builds. Put on one zero, their energies agreed within 0.13 meV per atom in nine of ten, but about one magnetic run in fifty ended in another state."}}, "run_times": {"relaxation_and_ground_state": ["The learned potential PET-MAD, first guess at the structure, which DFT may not use (9 atoms): 12 s on 4 vCPUs (AMD EPYC).", "r²SCAN+rVV10 single point, 2 runs (9 atoms): 21 s (54 k-points, spin-polarised) and 23 s (256 k-points) on 4 vCPUs (Intel Xeon).", "r²SCAN+rVV10 relaxation (9 atoms, 54 k-points, 5 steps): 18 s on 4 vCPUs (Intel Xeon).", "r²SCAN+rVV10 single point with band energies, 2 runs (9 atoms, 54 k-points): 17 s (bands at 19 k-points) and 21 s (bands at 4 k-points) on 4 vCPUs (Intel Xeon).", "Together these used 7.5 vCPU-minutes."]}}